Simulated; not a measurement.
{"formula": "CaRhTeO6", "space_group": "P312", "property": "band gap and magnetic moments under pressure", "method": {"name": "r²SCAN, from cells of slightly less and more volume with the shape and atoms relaxed, at 0 K", "program": "dft", "known_error": "In our tests of r²SCAN on nine mostly stiff crystals without moments, the gap's dE/d ln V was on average 1.0 eV from the measured one and its dE/dP 7 meV per GPa, though a soft crystal's error per GPa can be many times that, and those tests say nothing of a magnet's slopes."}, "notes": ["The slopes leave out spin–orbit coupling, which can change them.", "The remaining notes are on the crystal's structure and ground state.", "The magnetic orders were compared without spin–orbit coupling, which is strong on Rh, and can change which is lowest.", "r²SCAN can choose the wrong magnetic order, or give one to a crystal that really has none."], "caution": "Some of these results are doubtful; see the notes after them.", "structure": {"cell": {"a": 5.178, "c": 5.021}, "sites": [["Ca", "1a", 0, 0, 0], ["Rh", "1d", "1/3", "2/3", 0.5], ["Te", "1f", "2/3", "1/3", 0.5], ["O", "6l", 0.3694, 0.0073, 0.7133]], "relaxed_in": "r²SCAN", "starting_structure": "a calculated one, made by putting other elements into a structure from the Materials Project or the Crystallography Open Database and relaxing it with the learned potential PET-OMat"}, "values": {"gap_slope_with_pressure_meV_per_GPa": -11.5, "gap_slope_with_log_volume_eV": 1.15, "least_direct_gap_slope_with_log_volume_eV": 0.84, "log_moment_slope_with_log_volume": 0.09, "hydrostatic_bulk_modulus_GPa": 100}, "ground_state": {"method": "r²SCAN", "program": "dft", "energy_above_hull_meV_per_atom": 15, "band_gap_eV": 0.22, "band_gap_with_spin_orbit_eV": 0.22, "magnetic_order": "ferromagnetic", "kind_of_order_is_decided_in_this_method": false}, "notes_on_the_results": {"notes": ["With 1% less and more volume (steps of 0.01 in ln V), and the shape and atoms relaxed, in the same magnetic order, the pressure changes by +1.02 and −0.98 GPa, which is a bulk modulus of 100 GPa. Each 1% of volume changes a by 0.15% and c by 0.70%.", "The r²SCAN gap changes by −12 meV when squeezed and by +11 meV when stretched, so dE/d ln V is 1.15 eV and dE/dP is −11.5 meV per GPa.", "The least direct gap changes by −9 meV when squeezed and by +8 meV when stretched, so its dE/d ln V is 0.84 eV and its dE/dP is −8.4 meV per GPa.", "The integral of the spin density's size, which is 0.12 μB per atom, changes by −0.09% when squeezed and by +0.09% when stretched, so d ln m/d ln V is 0.09. The net moment doesn't change.", "A slope of under 1 eV in the volume is within the method's error, so even its sign is unsure.", "The remaining notes are on the crystal's structure and ground state.", "The magnetic order is undecided, since the lowest states are too close to rank with confidence.", "A distortion to a lower symmetry strains the crystal by up to 1.2% and shifts atoms by up to 0.05 Å, which is averaged out in the structure that is given.", "Without a U, the gap in r²SCAN of a compound with moments on an open d shell can be several times too narrow."]}, "run_times": {"this_property": ["r²SCAN relaxation in a fixed cell, 7 runs (9 atoms, 360 k-points, spin-polarised): from 21 s (1 step) to 63 s (8 steps) on 16 vCPUs (AMD EPYC), summing to 4.7 min.", "r²SCAN single point with band energies, 2 runs (9 atoms, 360 k-points, bands at 308 k-points, spin-polarised): 25 to 37 s each on 16 vCPUs (AMD EPYC).", "Together these used 92 vCPU-minutes."]}}